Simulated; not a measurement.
{"formula": "CsYAuTe3", "space_group": "Cmcm", "property": "plasma frequency and Fermi velocity", "method": {"name": "r²SCAN+rVV10", "program": "The DFT code and BoltzTraP2 26.3.1", "known_error": "In our tests on 28 metals, its plasma frequencies missed the measured ones by 13% in the median and were mostly too high, most of all in the magnets Fe and FeSn, at 1.7 and 2.6 times the measured."}, "notes": ["BoltzTraP2 interpolated the bands from 1656 irreducible k-points. The sums over the Fermi surface are at 300 K, without spin–orbit coupling. The plasma frequency is Drude's, unscreened. All electrons are taken to have one mean free path λ, which isn't calculated. Correlations that make electrons heavier are left out."], "values": {"plasma_frequency_eV": 2.03, "rms_fermi_velocity_1e5_m_per_s": 3.73, "resistivity_times_mean_free_path_1e-16_ohm_m2": 50.4, "lowest_plasma_frequency_eV": 0.3, "highest_plasma_frequency_eV": 2.57, "resistivity_times_mean_free_path_along_best_axis_1e-16_ohm_m2": 28.4, "resistivity_times_mean_free_path_along_worst_axis_1e-16_ohm_m2": null}, "structure": {"cell": {"a": 4.218, "b": 17.435, "c": 11.331}, "sites": [["Cs", "4c", 0, 0.2488, 0.25], ["Y", "4a", 0, 0, 0], ["Au", "4c", 0, 0.536, 0.25], ["Te", "4c", 0, 0.9325, 0.25], ["Te", "8f", 0, 0.3761, 0.5496]], "relaxed_in": "r²SCAN+rVV10", "starting_structure": "a calculated one from the Open Quantum Materials Database"}, "ground_state": {"method": "r²SCAN+rVV10", "program": "dft", "energy_above_hull_meV_per_atom": 50, "magnetic_order": "none"}, "notes_on_the_results": {"notes": ["The plasma frequency is 2.57 eV along a, 2.38 along c and 0.30 along b, with a root mean square of 2.03. On their own k-mesh, these sums have 0.39 states per eV and atom at the Fermi level.", "The resistivity times λ is 28.4 × 10⁻¹⁶ Ω m² along a, 42.2 along c and 1700 along b, with a harmonic mean of 50.4. A product of over 999 isn't given as a value, since it is only rough, and the k-mesh's noise can make it far too low."]}, "run_times": {"this_property": ["r²SCAN+rVV10 single point with band energies, 10 runs (12 atoms, 120 k-points): from 23 s (bands at 48 k-points) to 72 s (bands at 320 k-points) on 16 vCPUs (Intel Xeon), summing to 9.1 min.", "BoltzTraP2, band interpolation and Boltzmann transport, 5 runs (12 atoms): from 3 s (6 bands, 48 irreducible k-points) to 16 s (8 bands, 1,656 irreducible k-points) on 4 vCPUs (Intel Xeon), summing to 29 s.", "Together these used 2.5 vCPU-hours."]}}